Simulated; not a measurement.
{"formula": "Cr7C3", "space_group": "Pnma", "property": "relaxed structure and ground state", "method": {"name": "r²SCAN+rVV10", "program": "dft", "in_general": "The crystal is relaxed with density functional theory in a plane-wave PAW code, using r²SCAN+rVV10, with spin. That is r²SCAN, a meta-GGA functional, with the nonlocal rVV10 term for dispersion forces. DFT starts from a learned potential's guess (PET-MAD or PET-OMat) where that lies near the starting structure, and from the starting structure too where the guess goes far. A few collinear magnetic orders are tried wherever a moment survives, and the relaxation keeps the starting symmetry unless such an order lowers it. All this is at 0 K, for perfectly ordered crystals, without zero-point energy, spin–orbit coupling or a Hubbard U.", "caveats": ["In our tests, without rVV10, r²SCAN made most magnetic metals' net moments too large, a few by over half. A weak moment can be several times too large, and even a large one may not be real.", "r²SCAN puts the magnetic metals Cr, Fe and Co too low in energy beside many of their compounds, so one that has been made can seem unstable, most of all where that element is among its competing phases. In our tests, the formation energies of CoSb, Co₂P, Zr₂Co, HfCo₂, FeGe, FeSi and Cr₃Si lay about 0.1 to 0.2 eV per atom above measured ones, but those of Pt's alloys with Cr or Fe (CrPt₃, FePt, FePt₃ and Fe₃Pt) lay about as far below."]}, "notes": ["r²SCAN puts the magnetic metals Cr, Fe and Co too low in energy beside many of their compounds, so one that has been made can seem unstable, most of all where that element is among its competing phases. In our tests, the formation energies of CoSb, Co₂P, Zr₂Co, HfCo₂, FeGe, FeSi and Cr₃Si lay about 0.1 to 0.2 eV per atom above measured ones, but those of Pt's alloys with Cr or Fe (CrPt₃, FePt, FePt₃ and Fe₃Pt) lay about as far below.", "In our tests, without rVV10, r²SCAN made most magnetic metals' net moments too large, a few by over half. A weak moment can be several times too large, and even a large one may not be real."], "structure": {"cell": {"a": 4.482, "b": 6.924, "c": 11.921}, "sites": [["Cr", "4c", 0.0531, 0.25, 0.1235], ["Cr", "4c", 0.2531, 0.25, 0.7037], ["Cr", "4c", 0.269, 0.25, 0.9152], ["Cr", "8d", 0.0492, 0.0646, 0.3107], ["Cr", "8d", 0.2529, 0.0661, 0.5177], ["C", "4c", 0.4623, 0.25, 0.0633], ["C", "8d", 0.0352, 0.0325, 0.8474]], "relaxed_in": "r²SCAN+rVV10", "starting_structure": "a measured one from the Crystallography Open Database", "before_relaxation": {"space_group": "Pnma", "cell": {"a": 4.526, "b": 7.01, "c": 12.142}, "sites": [["Cr", "4c", 0.057, 0.25, 0.126], ["Cr", "4c", 0.25, 0.25, 0.706], ["Cr", "4c", 0.261, 0.25, 0.916], ["Cr", "8d", 0.056, 0.064, 0.311], ["Cr", "8d", 0.25, 0.065, 0.521], ["C", "4c", 0.459, 0.25, 0.062], ["C", "8d", 0.028, 0.029, 0.842]]}}, "values": {"volume_Å3_per_atom": 9.25, "density_g_per_cm3": 7.18, "formation_energy_eV_per_atom": 0.04, "cohesive_energy_eV_per_atom": 4.9, "band_gap_eV": 0.0, "magnetic_order": "antiferromagnetic", "net_spin_moment_μB_per_formula_unit": 0.0, "largest_atomic_spin_moment_μB": 1.11}, "measured": ["Measured at an unlisted temperature: a = 4.526 Å, b = 7.010 Å and c = 12.142 Å (Annales de Chimie (Paris) 5, 461, 1970; COD 1009019). The relaxed volume is 4.0% smaller. In the measured cell, the relaxed fractional coordinates put every atom within 0.08 Å of its measured place."], "notes_on_the_results": {"notes": ["Relaxed Cr₇C₃: space group Pnma, 40 atoms in the primitive cell, 9.25 Å³ per atom, 7.18 g/cm³", "Neighbours: Cr1 and Cr4 have 3 C at 1.97 to 2.04 Å and 11 Cr at 2.50 to 2.71 Å [more C from 2.74 Å]. Cr2 has 4 C (2 at 2.06 and 2 at 2.48 Å, the nearest two 94° apart) and 11 Cr at 2.50 to 2.71 Å. Cr3 has 3 C (1 at 1.97 and 2 at 2.00 Å) and 12 Cr at 2.51 to 2.76 Å. Cr5 has 4 C (2 at 2.06, 1 at 2.34 and 1 at 2.45 Å, the nearest two 145° apart) and 11 Cr at 2.43 to 2.76 Å. C1 and C2 have 8 Cr (6 at 1.97 to 2.06 and 2 at 2.34 to 2.48 Å).", "Formation energy: 0.040 eV per atom, from antiferromagnetic bcc Cr (space group Im-3m) and graphite (space group P6_3/mmc).", "Cohesive energy: 4.90 eV per atom, from free atoms. The elements' own are Cr 3.75, C 7.71.", "Magnetism: antiferromagnetic, with no net moment. Spins are opposed in all of the Cr4–Cr4 pairs at 2.57 Å and in all at 2.67 Å. The moments within atomic spheres, whose radii are about 0.4 of each atom's shortest bond and so grow with it, are Cr1 ±0.04; Cr2 ±0.34; Cr3 ±0.12; Cr4 ±1.10; Cr5 ±0.43 and ±0.04 μB.", "This is the lowest state found from 103 collinear starts. On one structure close to the final one, rougher runs with fewer k-points give the states these energies in meV per magnetic atom, by the share of pairs that are opposed: this order (all of Cr2–Cr2 at 2.50 Å, all of Cr2–Cr5 at 2.56 Å and none of other Cr2–Cr5 at 4.20 Å), −32; all of Cr2–Cr2 at 2.50 Å, half of Cr1–Cr5 at 2.50 Å, all of Cr2–Cr5 at 2.56 Å, all of Cr1–Cr4 at 2.57 Å and none of other Cr2–Cr5 at 4.20 Å (0.2 to 0.6 μB on only 79% of the Cr), −3.4; all of Cr1–Cr4 at 2.57 Å (0.3 μB on only 3/7 of the Cr), −0.4; all of Cr1–Cr4 at 2.57 Å (0.2 μB on only 3/7 of the Cr), 0. With each relaxed and with the full k-points, this state lies 14.5 meV per magnetic atom below the state whose large Cr spins are parallel. The list leaves out further states, from +0.3 up. The atoms that count as magnetic here are 2/7 of the Cr.", "In the relaxed state with parallel spins, an ion's moment is under half of its size here, so that difference isn't a coupling of the spins, and isn't counted as one.", "Band gap (r²SCAN+rVV10): none, so it is a metal. The density of states at the Fermi level, averaged over about 0.1 eV, is 0.75 per eV per atom."]}, "run_times": {"this_calculation": ["The learned potential PET-OMat, first guess at the structure, which DFT may not use (40 atoms): 16 s on 4 vCPUs (AMD EPYC).", "r²SCAN+rVV10 single point, 36 runs (40 atoms, spin-polarised): from 3.1 min to 41 min (both of those: 120 k-points, light settings) on 16 vCPUs, summing to 7.1 h.", "r²SCAN+rVV10 single point, 31 runs (spin-polarised, light settings): from 3.3 min (40 atoms, 80 k-points) to 48 min (40 atoms, 120 k-points) on 32 vCPUs, summing to 6.2 h.", "r²SCAN+rVV10 relaxation, 8 runs (spin-polarised): from 3.2 min (40 atoms, 112 k-points, 7 steps) to 26 min (80 atoms, 56 k-points, 13 steps) on 16 vCPUs (AMD EPYC), summing to 71 min.", "r²SCAN+rVV10 single point, 49 runs: from 13 s (40 atoms, 120 k-points, light settings) to 10 min (40 atoms, 240 k-points, spin-polarised) on 16 vCPUs, summing to 2.8 h.", "r²SCAN+rVV10 single point, with its SCF unconverged, 9 runs (40 atoms, spin-polarised, light settings): from 3.5 min (80 k-points) to 27 min (120 k-points) on 16 vCPUs, summing to 2.1 h.", "r²SCAN+rVV10 relaxation, with its SCF unconverged (40 atoms, 112 k-points, spin-polarised): 32 min on 16 vCPUs (Intel Xeon).", "r²SCAN+rVV10 relaxation (40 atoms, 112 k-points, spin-polarised, 15 steps): 2.3 h on 32 vCPUs (AMD EPYC).", "r²SCAN+rVV10 single point with band energies, 2 runs (40 atoms, 240 k-points, bands at 152 k-points, spin-polarised): 13 min each on 16 vCPUs (Intel Xeon).", "Together these used 499 vCPU-hours."]}}